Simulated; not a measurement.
{"what": "the Al 2p and O 1s XPS lines at a defect", "defect": "a vacancy of O", "place": "5.2 Å into the amorphous Al₂O₃ from interface 1, amorphous InGa₃Zn₂O₈ under amorphous Al₂O₃", "stack": "amorphous Al₂O₃ on amorphous InGa₃Zn₂O₈", "series": ["XPS lines: the O vacancy in a stack of amorphous Al₂O₃ on amorphous InGa₃Zn₂O₈, by its depth at interface 1, amorphous InGa₃Zn₂O₈ under amorphous Al₂O₃"], "model": "The clean cell has 270 atoms and is 11.0 × 11.0 Å in the plane. It repeats 14 Å of amorphous InGa₃Zn₂O₈ and 11 Å of amorphous Al₂O₃, with no vacuum. The periodic stack has 14 Å of amorphous InGa₃Zn₂O₈ and 11 Å of amorphous Al₂O₃, with two abrupt interfaces and no hydrogen. Both glasses were melted and quenched together, with walls to keep their cations from mixing, on the learned potential NEP89, and then annealed on the learned potential PET-MAD, while a restraint kept the layers from polarising along the normal. This one was chosen from 8 that r²SCAN relaxed, by their energies, gaps, built-in fields and odd coordinations. It was quenched as InGaZnO₄, and Ga then replaced half of the In, evenly in depth and on the sites with fewer neighbours. r²SCAN aged it by keeping whichever of 1022 local disturbances lowered it, and relaxed its atoms and its period at a fixed area. The glass rearranged on that replacement, with atoms moving by up to 2.2 Å, so a site may have other neighbours than in the InGaZnO₄ stack. It is one model of many possible local structures.", "method": "XPS binding energies by ΔSCF in VASP 6.6.1, with plane waves to 420 eV and PAW potentials, in the screened hybrid HSE06, the meta-GGA r²SCAN and the GGA PBEsol, each self-consistent. A binding energy is the total energy with one core electron taken from one atom, less the ground state's, with the atoms held. The valence electrons relax about the hole. The hole is spherical and has no spin, and the other core electrons are frozen, so there are no multiplets, spin–orbit splittings, satellites or widths. The structures were relaxed beforehand in our DFT code's HSE06. The runs have the one k-point (¼, ¼, ¼). The electron leaves the cell, and the hole's periodic images are removed by this study's own solution of Komsa and Pasquarello's model, with the layers' calculated optical permittivities. That leaves a lone hole at its nearest interface, with the thick layer on each side going on for ever, and with any layer of under 8.5 Å between them as it is. No layer has free carriers. The defect has the lowest form that a search found near its site, from starts that were built by rule or proposed by learned potentials. It's named as it was built, and its bonds show what it became. Only a few of the added and near atoms have a hole. Most near ones were picked for a bond to an added atom or for the largest change of their potential in our DFT code, so they aren't typical. Each charge has the spin that a search for lower electronic states found in our DFT code, and keeps it with the hole. Of the charges that stayed at the defect, those given are up to three that HSE06 has lowest as the Fermi level crosses the upper half of the gap of amorphous InGa₃Zn₂O₈, with the one at its top, and the neutral one of a bare O vacancy. None under −4 was tried, and those over +4 only for some impurities and added protons. The defect's own images are removed by that model too, with static permittivities, and its cell is lined up with the clean stack at the far atoms. The PAW files are Al_GW, Ga_d, In_d, O and Zn. VASP's warning from BRMIX comes once, as a charged cell's run starts from neutral atoms' densities, and is harmless there. Where mixing didn't settle, a run went on by direct minimisation, and any error from FEXCP is that first try's.", "known_errors": "Against measurements, this study's HSE06 values (r²SCAN's at metals) were off on average by 0.32 eV (28.4%) in 55 shifts of atoms at interfaces or defects (with the right sign in 50 of the 51 of 0.3 eV or more), 0.33 eV (12.1%) in 16 shifts between layers (with the right sign in 16 of the 16 of 0.3 eV or more) and 0.42 eV (42% of a typical shift of 1 eV) in 38 lines counted from another element's or from a metal's Fermi level. Our marks are 25% with nine right signs in ten for each of the first two groups, and 0.5 eV for the third. By those, the first misses. Without GeO₂'s values, whose miss led us to change Ge's PAW file, the first group was 0.29 eV (26.6%) off, and the first misses. 49 more measured values have no calculated one. A measured peak's assignment to a bonding is itself often inferred, and some were measured on another shell, as Ga's and Ge's 3d. Of the shifts in the first two groups, O's 12 were 0.50 eV (32.1%) off. As a test of the frozen core, HSE06's shifts between gas molecules were set against all-electron ΔSCF in PySCF: Al 2p was, on average over 2 shifts, 0.15 eV (12%) off; O 1s was, on average over 15 shifts, 0.02 eV (1%) off. In r²SCAN, a cell of twice the area moved six shifts in three clean stacks by up to 0.04 eV (4% of a shift of 1 eV), and a 4 × 4 mesh of k-points by up to 0.01. A shift between two layers includes this model's interface dipole. Its error can only be judged from the band offsets, which have the functional's own error too. Over this study's defects the size checks average 0.02, 0.03 and 0.07 eV at charges 0, ±1 and ±2 (about 9, 3 and 6% of the initial-state changes), though far-reaching forms have none. At ±3 and ±4, where few have one, the correction for the defect's images averages 0.4 eV (25%). No higher charge has one, so those are the least sure. ", "conventions": "A shift is positive where the binding energy is higher, and counts from a layer's mean line in the clean stack: Al 2p and O 1s from that of the amorphous Al₂O₃ and O 1s from that of the amorphous InGa₃Zn₂O₈. A mean line is that of the layer's regular inner atoms, with their mean initial state and the mean screening of up to three of them. A shift's initial-state part is that of the core's Kohn–Sham level in the ground state, and its final-state part is the rest, which comes from how the hole is screened. Where both layers have an element, each atom's shift counts from the layer in which it lies. No shift between the two layers is given, since this model's interface dipole is probably far from a real stack's. Each binding energy is calculated as a difference from the same line in a gas, and put on an absolute scale by the measured Al 2p at 79.33 eV in Al(C₅H₇O₂)₃ (as given in Schaaf, Lawrence Berkeley Laboratory preprint LBL-4176, 1975, on an old scale that is probably about 0.2 eV low) and O 1s at 539.9 eV in H₂O (as given in Huang, J. Chem. Theory Comput., 20, 7990, 2024). A shift uses no measured value. The valence edge of amorphous InGa₃Zn₂O₈ is its bulk's, at the layer's middle in the clean stack, in each functional's own bands, and a crystal's includes spin–orbit coupling. Its distance from this cell's last filled level is our DFT code's, with r²SCAN's for PBEsol. A measurement from the Fermi level is higher by that level's height over the edge. An IAO charge is an atom's charge in our DFT code's intrinsic atomic orbitals, in HSE06, without the hole. Atoms keep their numbers in the clean stack. A depth counts from the plane that divides two layers, which an interface's own atoms can lie on either side of. Interface 1 is amorphous InGa₃Zn₂O₈ under amorphous Al₂O₃. Interface 2 is amorphous InGa₃Zn₂O₈ over amorphous Al₂O₃. Added atoms follow the last. A change is an atom's binding energy with the defect, less its own in the clean stack. Places in Å count from the defect's centre, with z across the layers. A size check is what a cell of twice the area, relaxed again, would add to a line's initial-state part, going by the potential at that atom in our DFT code's HSE06. The values don't include it.", "mean_lines_of_the_clean_stack": [{"line": "O 1s", "layer": "amorphous InGa₃Zn₂O₈", "inner_atoms": 45, "of_which_a_hole_counts_in_the_mean": 3, "shift_eV": "the zero", "O 1s binding energy from the valence edge of amorphous InGa₃Zn₂O₈, eV": {"HSE06": 528.02, "r²SCAN": 528.86, "PBEsol": 529.22}, "standard_deviation_of_their_initial_state_shifts_in_PBEsol_eV": 0.39, "slope_of_the_layer's_initial_state_shifts_along_z_in_PBEsol_eV_per_nm": 0.11, "part of the line that is screening by the other layers, in the continuum model, eV": 0.03}, {"line": "Al 2p", "layer": "amorphous Al₂O₃", "inner_atoms": 24, "of_which_a_hole_counts_in_the_mean": 3, "shift_eV": "the zero", "Al 2p binding energy on a scale that puts the mean O 1s line of the amorphous Al₂O₃ at 531 eV, eV": {"HSE06": 74.55, "r²SCAN": 74.48, "PBEsol": 74.4}, "standard_deviation_of_their_initial_state_shifts_in_PBEsol_eV": 0.3, "slope_of_the_layer's_initial_state_shifts_along_z_in_PBEsol_eV_per_nm": -0.11, "part of the line that is screening by the other layers, in the continuum model, eV": -0.05}, {"line": "O 1s", "layer": "amorphous Al₂O₃", "inner_atoms": 39, "of_which_a_hole_counts_in_the_mean": 3, "shift_eV": "the zero", "standard_deviation_of_their_initial_state_shifts_in_PBEsol_eV": 0.45, "slope_of_the_layer's_initial_state_shifts_along_z_in_PBEsol_eV_per_nm": -0.11, "part of the line that is screening by the other layers, in the continuum model, eV": -0.04}], "the_same_atoms_in_the_clean_stack": [{"atom": "Al154", "place": "3.4 Å into the amorphous Al₂O₃ from interface 1", "bonds_angstrom": {"O79": 1.772, "O205": 1.78, "O215": 1.781, "O210": 1.882, "O98": 2.058}, "iao_charge": 1.32, "Al 2p shift, eV": {"HSE06": 0.29, "r²SCAN": 0.3, "PBEsol": 0.26}, "parts_of_PBEsol's_shift_eV": {"initial_state": 0.28, "final_state": -0.02}}, {"atom": "O236", "place": "3.8 Å into the amorphous Al₂O₃ from interface 2", "bonds_angstrom": {"Al158": 1.699, "Al151": 1.821}, "bond_angles_degrees": [158], "iao_charge": -0.94, "O 1s shift, eV": {"HSE06": -1.48, "r²SCAN": -1.46, "PBEsol": -1.4}, "parts_of_PBEsol's_shift_eV": {"initial_state": -1.08, "final_state": -0.32}}, {"atom": "O196", "place": "5.2 Å into the amorphous Al₂O₃ from interface 1", "bonds_angstrom": {"Al174": 1.752, "Al189": 1.85, "Al156": 1.868}, "bond_angles_degrees": [93, 103, 161], "iao_charge": -0.91, "O 1s shift, eV": {"HSE06": -0.66, "r²SCAN": -0.65, "PBEsol": -0.63}, "parts_of_PBEsol's_shift_eV": {"initial_state": -0.65, "final_state": 0.02}}, {"atom": "O217", "place": "5.3 Å into the amorphous Al₂O₃ from interface 2", "bonds_angstrom": {"Al174": 1.777, "Al161": 1.802, "Al151": 1.829}, "bond_angles_degrees": [107, 116, 137], "iao_charge": -0.89, "O 1s shift, eV": {"HSE06": -0.04, "r²SCAN": -0.05, "PBEsol": -0.04}, "parts_of_PBEsol's_shift_eV": {"initial_state": -0.1, "final_state": 0.06}}], "with_the_defect": [{"charge": "+2", "net_spin_moment_mu_B": 0, "Fermi levels at which our DFT code's HSE06 has it lowest of the charges that stayed at the defect, in eV over the valence edge of amorphous InGa₃Zn₂O₈ where that layer comes nearest, in a gap of 2.86 eV": [0.0, 2.86], "place": "5.2 Å into the amorphous Al₂O₃ from interface 1", "new_bonds_angstrom": {"O62–Al154": 2.07, "O82–Al176": 2.09, "Al174–O236": 1.87}, "broken_bonds_angstrom": {"O82–Al149": 2.65, "O98–Al174": 2.93}, "atoms_with_a_hole": [{"atom": "Al154", "which": "2.2 Å from the defect's centre", "place": "2.9 Å into the amorphous Al₂O₃ from interface 1", "bonds_angstrom": {"O215": 1.755, "O205": 1.761, "O210": 1.849, "O98": 1.859, "O62": 2.069}, "iao_charge": 1.33, "Al 2p shift, eV": {"HSE06": 1.29, "r²SCAN": 1.24, "PBEsol": 1.13}, "parts_of_PBEsol's_shift_eV": {"initial_state": 1.17, "final_state": -0.04}, "change_eV": {"HSE06": 0.99, "r²SCAN": 0.95, "PBEsol": 0.87}, "parts_of_PBEsol's_change_eV": {"initial_state": 0.89, "final_state": -0.02}, "size_check_eV": 0.04}, {"atom": "O236", "which": "4.1 Å from the defect's centre", "place": "4.1 Å into the amorphous Al₂O₃ from interface 2", "bonds_angstrom": {"Al158": 1.775, "Al174": 1.87, "Al151": 2.008}, "bond_angles_degrees": [87, 115, 142], "iao_charge": -0.88, "O 1s shift, eV": {"HSE06": 0.51, "r²SCAN": 0.48, "PBEsol": 0.43}, "parts_of_PBEsol's_shift_eV": {"initial_state": 0.69, "final_state": -0.26}, "change_eV": {"HSE06": 1.99, "r²SCAN": 1.94, "PBEsol": 1.83}, "parts_of_PBEsol's_change_eV": {"initial_state": 1.77, "final_state": 0.06}, "size_check_eV": 0.05}, {"atom": "O196", "which": "2.5 Å from the defect's centre", "place": "5.3 Å into the amorphous Al₂O₃ from interface 1", "bonds_angstrom": {"Al174": 1.742, "Al156": 1.857, "Al189": 1.988}, "bond_angles_degrees": [87, 133, 140], "iao_charge": -0.88, "O 1s shift, eV": {"HSE06": 0.33, "r²SCAN": 0.31, "PBEsol": 0.26}, "parts_of_PBEsol's_shift_eV": {"initial_state": 0.42, "final_state": -0.16}, "change_eV": {"HSE06": 0.98, "r²SCAN": 0.96, "PBEsol": 0.89}, "parts_of_PBEsol's_change_eV": {"initial_state": 1.07, "final_state": -0.18}, "size_check_eV": 0.04}, {"atom": "O217", "which": "2.3 Å from the defect's centre", "place": "5.4 Å into the amorphous Al₂O₃ from interface 2", "bonds_angstrom": {"Al161": 1.751, "Al174": 1.798, "Al151": 1.96}, "bond_angles_degrees": [91, 119, 133], "iao_charge": -0.88, "O 1s shift, eV": {"HSE06": 0.92, "r²SCAN": 0.89, "PBEsol": 0.82}, "parts_of_PBEsol's_shift_eV": {"initial_state": 0.87, "final_state": -0.05}, "change_eV": {"HSE06": 0.97, "r²SCAN": 0.94, "PBEsol": 0.86}, "parts_of_PBEsol's_change_eV": {"initial_state": 0.97, "final_state": -0.11}, "size_check_eV": 0.04}], "near_atoms_angstrom": {"Al156": [2.14, 0.34, -0.2], "Al154": [-0.2, -0.22, -2.22], "O217": [-1.49, 1.47, 0.9], "Al161": [-1.62, -0.07, 1.71], "O71": [-1.45, -1.71, 0.99], "O196": [1.46, 2.03, 0.16], "O210": [1.5, 0.47, -2.04], "O98": [-0.88, 1.49, -1.97], "O212": [2.17, -0.11, 1.51], "Al174": [-0.11, 2.6, 0.63], "O205": [0.59, -1.79, -2.1], "O244": [-0.35, 0.08, 2.98], "O228": [2.86, -1.27, -0.86], "O215": [-1.82, -0.69, -2.7], "Al165": [1.36, -0.56, 3.07], "Al171": [2.38, -1.18, -2.69], "Al159": [-0.91, -2.86, 2.37], "O236": [-0.78, 3.43, 2.17]}, "PBEsol's initial-state changes of the near atoms' lines, with no hole, eV": {"Al156 2p": 0.72, "Al154 2p": 0.89, "O217 1s": 0.97, "Al161 2p": 0.47, "O71 1s": 0.99, "O196 1s": 1.07, "O210 1s": 1.01, "O98 1s": -0.18, "O212 1s": 0.7, "Al174 2p": 0.7, "O205 1s": 0.82, "O244 1s": 0.66, "O228 1s": 0.51, "O215 1s": 0.15, "Al165 2p": 0.55, "Al171 2p": 0.58, "Al159 2p": 0.49}}, {"charge": "0", "net_spin_moment_mu_B": 0, "Fermi levels at which our DFT code's HSE06 has it lowest of the charges that stayed at the defect, in eV over the valence edge of amorphous InGa₃Zn₂O₈ where that layer comes nearest, in a gap of 2.86 eV": "none", "place": "5.2 Å into the amorphous Al₂O₃ from interface 1", "new_bonds_angstrom": {"O82–Al176": 2.1}, "broken_bonds_angstrom": {"O82–Al149": 2.58}, "atoms_with_a_hole": [{"atom": "Al154", "which": "1.6 Å from the defect's centre", "place": "3.7 Å into the amorphous Al₂O₃ from interface 1", "bonds_angstrom": {"O205": 1.81, "O215": 1.822, "O210": 1.982, "O98": 2.225}, "iao_charge": 0.82, "Al 2p shift, eV": {"HSE06": -0.81, "r²SCAN": -0.84, "PBEsol": -0.67}, "parts_of_PBEsol's_shift_eV": {"initial_state": 0.1, "final_state": -0.77}, "change_eV": {"HSE06": -1.11, "r²SCAN": -1.14, "PBEsol": -0.93}, "parts_of_PBEsol's_change_eV": {"initial_state": -0.18, "final_state": -0.75}, "size_check_eV": 0.01}, {"atom": "O236", "which": "4.7 Å from the defect's centre", "place": "3.7 Å into the amorphous Al₂O₃ from interface 2", "bonds_angstrom": {"Al158": 1.701, "Al151": 1.814}, "bond_angles_degrees": [156], "iao_charge": -0.94, "O 1s shift, eV": {"HSE06": -1.5, "r²SCAN": -1.47, "PBEsol": -1.4}, "parts_of_PBEsol's_shift_eV": {"initial_state": -1.02, "final_state": -0.38}, "change_eV": {"HSE06": -0.02, "r²SCAN": -0.01, "PBEsol": 0.0}, "parts_of_PBEsol's_change_eV": {"initial_state": 0.05, "final_state": -0.05}, "size_check_eV": -0.01}, {"atom": "O196", "which": "2.5 Å from the defect's centre", "place": "5.1 Å into the amorphous Al₂O₃ from interface 1", "bonds_angstrom": {"Al174": 1.741, "Al156": 1.864, "Al189": 1.89}, "bond_angles_degrees": [92, 108, 157], "iao_charge": -0.9, "O 1s shift, eV": {"HSE06": -0.75, "r²SCAN": -0.74, "PBEsol": -0.69}, "parts_of_PBEsol's_shift_eV": {"initial_state": -0.4, "final_state": -0.29}, "change_eV": {"HSE06": -0.1, "r²SCAN": -0.09, "PBEsol": -0.06}, "parts_of_PBEsol's_change_eV": {"initial_state": 0.25, "final_state": -0.31}, "size_check_eV": 0.03}, {"atom": "O217", "which": "2.4 Å from the defect's centre", "place": "5.3 Å into the amorphous Al₂O₃ from interface 2", "bonds_angstrom": {"Al174": 1.772, "Al161": 1.793, "Al151": 1.871}, "bond_angles_degrees": [114, 115, 130], "iao_charge": -0.88, "O 1s shift, eV": {"HSE06": -0.09, "r²SCAN": -0.09, "PBEsol": -0.06}, "parts_of_PBEsol's_shift_eV": {"initial_state": 0.25, "final_state": -0.31}, "change_eV": {"HSE06": -0.04, "r²SCAN": -0.04, "PBEsol": -0.02}, "parts_of_PBEsol's_change_eV": {"initial_state": 0.35, "final_state": -0.37}, "size_check_eV": -0.01}], "near_atoms_angstrom": {"Al154": [-0.24, -0.45, -1.5], "Al156": [2.0, 0.26, -0.19], "Al161": [-1.48, -0.09, 1.48], "Al174": [-0.27, 2.11, -0.19], "O217": [-1.52, 1.64, 0.98], "O196": [1.46, 2.04, -0.02], "O210": [1.45, 0.37, -2.14], "O71": [-1.55, -1.86, 1.05], "O98": [-0.82, 1.66, -1.92], "O212": [2.22, -0.08, 1.56], "O205": [0.57, -1.95, -2.12], "O244": [-0.37, 0.08, 2.94], "O215": [-1.69, -0.65, -2.57], "O228": [2.82, -1.33, -0.89], "Al165": [1.32, -0.57, 3.04], "Al171": [2.23, -1.25, -2.69], "O239": [3.62, 0.96, -0.52], "O236": [-1.26, 3.77, 2.53]}, "PBEsol's initial-state changes of the near atoms' lines, with no hole, eV": {"Al154 2p": -0.18, "Al156 2p": -0.07, "Al161 2p": 0.16, "Al174 2p": 0.07, "O217 1s": 0.35, "O196 1s": 0.25, "O210 1s": -0.04, "O71 1s": 0.19, "O98 1s": -0.01, "O212 1s": 0.11, "O205 1s": -0.06, "O244 1s": 0.1, "O215 1s": -0.08, "O228 1s": -0.07, "Al165 2p": 0.08, "Al171 2p": -0.05, "O239 1s": 0.03}}], "agreement_of_the_functionals_on_the_changes": {"margin": 0.1, "all methods": {"on_each_atom's_sign": {"agree": 5, "disagree": 0, "too_close_to_tell": 3}, "on_each_pair's_order": {"agree": 22, "disagree": 0, "too_close_to_tell": 6}}, "r²SCAN against HSE06": {"on_each_atom's_sign": {"agree": 5, "disagree": 0, "too_close_to_tell": 3}, "on_each_pair's_order": {"agree": 22, "disagree": 0, "too_close_to_tell": 6}, "mean_difference": -0.0187, "mean_absolute_difference_as_percent_of_the_mean_size": 3.1, "mean_absolute_difference_in_changes_between_atoms_as_percent_of_their_mean_size": 2.5}, "PBEsol against HSE06": {"on_each_atom's_sign": {"agree": 5, "disagree": 0, "too_close_to_tell": 3}, "on_each_pair's_order": {"agree": 22, "disagree": 0, "too_close_to_tell": 6}, "mean_difference": -0.0275, "mean_absolute_difference_as_percent_of_the_mean_size": 11.9, "mean_absolute_difference_in_changes_between_atoms_as_percent_of_their_mean_size": 11.8}}, "median minutes for one hole on 32 CPUs, with each functional starting from the last one's orbitals": {"PBEsol": 8.2, "r²SCAN": 5.9, "HSE06": 65.8}, "run_times": ["single points of the ground state in VASP, in PBEsol, then r²SCAN, then HSE06, 3 runs (269 to 270 atoms): 4,451 to 6,343 s each on 32 vCPUs (AMD EPYC).", "single points with a core hole in VASP, in PBEsol, then r²SCAN, then HSE06, 20 runs (269 to 270 atoms): 3,259 to 6,173 s each on 32 vCPUs (AMD EPYC, Intel Xeon)."]}